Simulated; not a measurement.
{"formula": "Mg3GeN", "space_group": "Pm-3m", "property": "optical response and colour of a metal", "method": {"name": "r²SCAN", "program": "dft", "known_error": "In our tests on 21 metals, its reflectance near 633 nm missed the measured one by 4 percentage points in the median, but by 19 to 28 in copper, TiN and AuAl₂, and in an earlier test by 38 in VN."}, "notes": ["The spectrum is that of independent particles, without local fields or spin–orbit coupling. The free electrons' damping isn't calculated, but taken as 0.1 eV. The transitions between bands are smeared by 0.1 eV, and their lifetimes, which would smooth peaks and dips, are left out.", "A reflectance is a flat surface's at normal incidence, and the colour is that of its mirror reflection in daylight. They and ε are means over polarisations. The film is free-standing and has that mean ε, and the sunlight is AM1.5G. The sphere is far smaller than the wavelength, and a value for a range is a mean over photon energy. The dip is the lowest clear local minimum from 390 to 750 nm, and its place is only rough.", "These are the figures of the magnetic order that is given, and can change much with that order. The plasma energy and colour can be far off if the moments are false.", "The lowest plasmon is taken as the first energy at which ε₁ rises through zero with an ε₂ under 2, or under 5 if that zero is sharp. The strongest peak of energy loss can lie far higher. Over 8 eV ε₁ often grazes zero, so the plasmon can be many eV wide, and another zero could have counted. Its energy hasn't been tested against measurement."], "caution": "The crystal's structure or ground state is in some doubt; see the notes after the results.", "values": {"unscreened_plasma_energy_of_free_electrons_eV": 4.2, "lowest_plasmon_eV": 14.98, "interband_onset_eV": null, "reflectance_percent": {"450 nm": 23, "550 nm": 13, "633 nm": 34, "650 nm": 39}, "permittivity_at_633_nm": {"ε1": -1.0, "ε2": 3.4}, "dip_in_reflectance": {"wavelength_nm": 520, "reflectance_percent": 10}, "interband_ε2": {"0.5 eV": 38, "0.75 eV": 31, "1 eV": 24, "1.25 eV": 9.7, "1.5 eV": 4.4, "2 eV": 3.1, "3 eV": 4.7, "5 eV": 10}, "plasmonic_quality_−ε1/ε2_at_633_nm": 0.31, "colour_CIELAB": {"L*": 49, "a*": 31, "b*": -9, "C*": 32}, "sunlight_absorbed_by_an_opaque_piece_percent": 49, "daylight_through_a_10_nm_film_percent": 77, "absorption_of_a_small_sphere_in_water_um2_per_um3": {"400 to 700 nm": 19, "700 to 1350 nm": 15}, "mean_interband_ε2_from_800_to_2500_nm": 20}, "structure": {"cell": {"a": 4.238}, "sites": [["Mg", "3c", 0, 0.5, 0.5], ["Ge", "1a", 0, 0, 0], ["N", "1b", 0.5, 0.5, 0.5]], "relaxed_in": "r²SCAN", "starting_structure": "a calculated one from the Open Quantum Materials Database"}, "ground_state": {"method": "r²SCAN", "program": "dft", "energy_above_hull_meV_per_atom": 100, "magnetic_order": "ferromagnetic", "kind_of_order_is_decided_in_this_method": false}, "notes_on_the_results": {"notes": ["The mean ε₁ first rises through zero at 2.08 eV, but with an ε₂ of 3.0 that is too damped to count as a plasmon. With such a loss a zero counts only if its width is under a fifth of its energy, and this one's width is 0.76 eV. The lowest zero that is sharp, or has little loss, is the plasmon at 14.98 eV.", "Up to 8 eV, the mean ε₂ of the transitions between bands has a local peak of 12 at 4.8 eV. It is already over 1 at 0.3 eV, the lowest energy that is looked at, so no onset is given. A clear window, in which it stays under 1 just above the plasmon, is looked for only where the plasmon lies under 5 eV.", "Between 0.5 and 5 eV, a small sphere of it in water absorbs with its most prominent peak at 1.79 eV, where its cross-section for each volume is 49 μm² per μm³ and ε is −2.9 + 3.8i. The sphere's plasmon needs ε₁ near −3.5 and a small ε₂.", "The remaining notes are on the crystal's structure and ground state.", "The magnetic order is undecided, since the lowest states are too close to rank with confidence. DFT often gives a metal weak moments that the real one lacks, so this one's may not be real."]}, "run_times": {"this_property": ["r²SCAN single point with independent-particle optics (5 atoms, 1,372 k-points, 24 empty bands, spin-polarised): 5.4 min on 4 vCPUs (AMD EPYC)."]}}